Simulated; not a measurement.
{"property": "core-level binding energies and their shifts (XPS)", "surface": "α-cristobalite SiO₂(101) with 4.9 single silanols per nm²", "species": "What this step leaves on the surface.", "step": "Ligand's removal by a hydrogen atom, on α-cristobalite SiO₂(101) with 4.9 single silanols per nm²: first AlMe₂(OiPr) monomer binds at O–H and loses Me as CH₄; and in this step an H atom takes the grafted group's Me, as CH₄", "equation": "O–AlMe(OiPr)* + H → O–Al(OiPr)* + CH₄", "notation": "A star marks what is bound to the surface. The atoms before a grafted atom count the surface's hydrogens that its ligands have taken, and it may be bonded to more. Me is methyl and OiPr is isopropoxo.", "molecules": ["AlMe₂(OiPr), isopropoxodimethylaluminium (DMAI)", "H, hydrogen atom", "CH₄, methane"], "structure_from": "r²SCAN+rVV10 in our DFT code relaxed it, after a search with a learned potential. In that functional the step's energy is -0.89 eV, where a negative one is downhill. That doesn't show that the step occurs, and the product may have lower forms.", "series": ["Core levels after a step on several surfaces: first AlMe₂(OiPr) monomer binds at X–H and loses Me as CH₄; and in this step an H atom takes the grafted group's Me, as CH₄, changing the surface", "Core levels after a step on α-cristobalite SiO₂(101) with 4.9 single silanols per nm²: first a precursor of Al binds at O–H and loses Me as CH₄; and in this step an H atom takes the grafted group's Me, as CH₄, changing the rest of the precursor", "Core levels after a step on α-cristobalite SiO₂(101) with 4.9 single silanols per nm²: first AlMe₂(OiPr) monomer binds at O–H and loses Me as CH₄; and in this step an H atom takes the grafted group's L, as HL, changing which ligand L reacts"], "slab": "The slab was cut from the bulk crystal, with two sheets of tetrahedra. Its lowest layers are held at the bulk's places, and their cut bonds are capped with H. Its top was annealed with the learned potential PET-MAD-S 1.6, and r²SCAN+rVV10 then chose among several forms. Here its cell has 65 O, 32 Si, 22 H, Al and 3 C in all, on 1.63 nm², which makes 0.61 of the added species per nm².", "definition": "A binding energy is the energy that takes one electron out of that atom's core shell, with the other electrons relaxed and the nuclei held, as in the main line of an X-ray photoelectron spectrum (XPS). It counts from the clean face's vacuum level, with the substrate's own lines held where they are on the clean face, as spectra are aligned in practice. A measured spectrum counts from the sample's Fermi level, and so lies several eV lower, so it's the distances between the lines here, the substrate's included, that compare with one. A shift is this line less the other, so that a positive one is a higher binding energy. Its initial-state part is the change in the depth of the shell's Kohn–Sham level without a hole, and its final-state part is the rest, which is negative where the hole is better screened. Satellites, multiplets and vibrations are left out.", "method": "Plane-wave PAW DFT in VASP 6.6.1, in r²SCAN, HSE06 and PBEsol, all on that one structure, with a cutoff of 450 eV, real-space projectors, Gaussian smearing of 0.05 eV, the Γ point, and the Coulomb kernel cut off across the vacuum. The PAW files are O, Si_GW, H, Al_GW and C. Each energy is the difference of two self-consistent total energies, with and without the hole (ΔSCF). The hole is spherical and has no spin, and the rest of the core is frozen. The runs are spin-polarised, with the total moment held at 1 μB. The electron leaves the slab. Our own classical correction turns the thin slab, with a hole in every cell, into a thick solid with one hole. It treats the hole as a charge in a layered dielectric (after Komsa and Pasquarello, Phys. Rev. Lett. 110, 095505, 2013), whose permittivity is the slab's own answer to a field in r²SCAN. With a hole the bands' fillings are held, with few or no empty bands, so VASP's warnings of too few bands and of their order are expected. The energy is minimised until a step gains under 3 meV, or for at most 21 steps (twice, if those still gain over 30), in PBEsol from the ground state's orbitals, and then in each other functional from the last one's. That aims at the state which grows out of the ground state, though where the hole pulls an empty level down, electrons can drift into it. Charges are Bader's, from critic2, and count the hole's own. They're only a rough guide to a shift, since a hole makes its atom's basin swell, and the border between two atoms of one element moves easily. So a species' gain of Bader electrons overstates what the hole draws from the slab, most of all where its atom is bonded to the surface. A bond here is a distance within about 0.4 Å of the sum of two covalent radii. For H that is 0.3 Å, so a line's fragment may be named without an H that bridges to the surface.", "scale": "The calculation gives only differences, so each functional is made to match one measured line of each element, which no shift depends on: Al 2p3/2 at 72.7 eV from the Fermi level in aluminium (as given by Preobrajenski et al., 2021), with HSE06 made to match r²SCAN on AlCl3 gas instead; O 1s at 539.9 eV in H2O gas (as given by Ozaki et al., 2016); C 1s at 290.84 eV in CH4 gas (as given by Wang and Chong, 2025); Si 2p3/2 at 107.1 eV in SiH4 gas (our estimate from the 107.3 eV that Ozaki et al., 2016 give for Si 2p, which we take for the doublet's centre). ", "known_errors": "Our lab check was on OH, water and small molecules on oxides, half of them on TiO₂. r²SCAN missed 14 measured shifts between two lines of one element in one sample by 0.30 eV on average, or 11% of their mean size (HSE06 by 0.31 eV and PBEsol by 0.29 eV), and by 1.1 at most, and had the right sign in 14 of the 14 of 0.2 eV or more. It missed 4 distances between lines of unlike elements by 0.34 eV on average, or 0.16% (HSE06 by 0.26 eV and PBEsol by 0.53 eV), and by 0.5 at most. That met our own marks. It had no case like this one, with such a species on this sort of substrate, so these values' errors may be larger. The scale of Al is set in a metallic crystal, and carries over to other materials less well. On such scales r²SCAN's binding energies of gases were off from measurements by -0.1 to +0.1 eV for Sn, -1.2 to -0.3 eV for Ti, -1.1 to -0.3 eV for Cr, +0.3 to +0.4 eV for Fe and +0.2 to +0.9 eV for Co (at most 0.3%), and no other element was tested. A distance between such a line and another element's has that error too, and shifts between like compounds should be surer. On the molecules by which we chose the PAW files, r²SCAN's shifts differed on average from those of all-electron PySCF, whose whole core relaxes, by 0.15 eV for Al (6%; 6 molecules; 0.09 eV in the final-state part alone), 0.03 eV for O (2%; 8 molecules; 0.05 eV in the final-state part alone), 0.05 eV for C (1%; 10 molecules; 0.03 eV in the final-state part alone) and 0.18 eV for Si (7%; 6 molecules; 0.11 eV in the final-state part alone). In tests on a few insulators and semiconductors, a line moved by 0.03 eV on average and 0.16 at most with the holes twice as far apart, at the same coverage (21 holes, in PBEsol); by 0.03 eV on average and 0.10 at most with a thicker slab (9 holes, in PBEsol); by 0.01 eV on average and 0.08 at most with a finer k-mesh (15 holes, in PBEsol); by 0.03 eV on average and 0.13 at most with a cutoff of 600 eV and exact projectors (9 holes, in r²SCAN). Between our thin slabs of one compound, the distance of the substrate's own lines from each other varies by up to about 0.4 eV (0.7 in SrTiO₃). No shift of a surface species from a free molecule was checked against measurements, and such a one also has the error of the face's vacuum level. The lines are for this coverage, and include the field of the species in the other cells. In three PBEsol tests outside metals, a quarter of the coverage moved a line by 0.14 to 0.37 eV, or 14 to 27% of the species' change to the vacuum level. A line also depends on its structure: bonds 0.02 Å shorter moved one molecule's Hf 4f by 0.22 eV.", "substrate": {"about": "Its own lines are of a hole on one atom near the clean slab's middle, which is only 4 Å under its outermost atoms, moved by their initial-state shifts to the mean of that element's atoms there.", "binding_energy_eV": {"Si 2p3/2": {"r²SCAN": 108.64, "HSE06": 108.69, "PBEsol": 108.4}, "O 1s": {"r²SCAN": 537.97, "HSE06": 537.95, "PBEsol": 537.94}}, "electronic_permittivity_in_the_slab's_middle_in_r²SCAN": 2.2, "change_of_the_vacuum_level_from_the_clean_face's_in_r²SCAN_eV": -0.18}, "lines": [{"line": "Al 2p3/2", "atom": "Al1", "which_is": "Al in C3H7AlO, bonded to O, and to 2 O of the surface", "atoms_like_it_with_itself": 1, "bond_lengths_ang": {"O": [1.74], "surface O": [1.73, 2.0]}, "height_over_the_clean_face's_outermost_heavy_atom_ang": 0.9, "binding_energy_eV": {"r²SCAN": 80.02, "HSE06": 80.03, "PBEsol": 79.92}, "shifts": [{"from": "free AlMe2(OiPr)'s Al bonded to O and 2 C", "eV": {"r²SCAN": 0.58, "HSE06": 0.6, "PBEsol": 0.55}, "initial-state_part_in_r²SCAN_eV": 1.33, "final-state_part_in_r²SCAN_eV": -0.75}], "in_r²SCAN": {"bader_charge_without_and_with_the_hole_e": [1.75, 2.22], "species'_gain_of_bader_electrons_with_the_hole": 0.33, "moment_without_and_with_the_hole_muB": [0.24, 0.35], "correction_for_the_hole's_images_already_included_eV": 2.15}}, {"line": "O 1s", "atom": "O2", "which_is": "O in C3H7AlO, bonded to C and Al", "atoms_like_it_with_itself": 1, "bond_lengths_ang": {"C": [1.44], "Al": [1.74]}, "hydrogen_bonds": ["accepted from O, 1.62 Å from the H"], "height_over_the_clean_face's_outermost_heavy_atom_ang": 1.2, "binding_energy_eV": {"r²SCAN": 536.76, "HSE06": 536.73, "PBEsol": 536.9}, "shifts": [{"from": "the substrate's own line", "eV": {"r²SCAN": -1.21, "HSE06": -1.22, "PBEsol": -1.04}, "initial-state_part_in_r²SCAN_eV": -0.83, "final-state_part_in_r²SCAN_eV": -0.38}, {"from": "free AlMe2(OiPr)'s O bonded to C and Al", "eV": {"r²SCAN": -0.04, "HSE06": -0.02, "PBEsol": -0.02}, "initial-state_part_in_r²SCAN_eV": 0.76, "final-state_part_in_r²SCAN_eV": -0.8}], "in_r²SCAN": {"bader_charge_without_and_with_the_hole_e": [-1.37, -0.8], "species'_gain_of_bader_electrons_with_the_hole": 0.15, "correction_for_the_hole's_images_already_included_eV": 2.21}}, {"line": "C 1s", "atom": "C3", "which_is": "C in C3H7AlO, bonded to H, O and 2 C", "atoms_like_it_with_itself": 1, "bond_lengths_ang": {"H": [1.1], "O": [1.44], "C": [1.52, 1.52]}, "height_over_the_clean_face's_outermost_heavy_atom_ang": 2.2, "binding_energy_eV": {"r²SCAN": 291.75, "HSE06": 291.81, "PBEsol": 291.78}, "shifts": [{"from": "free AlMe2(OiPr)'s C bonded to H, O and 2 C", "eV": {"r²SCAN": -0.14, "HSE06": -0.13, "PBEsol": -0.16}, "initial-state_part_in_r²SCAN_eV": 0.51, "final-state_part_in_r²SCAN_eV": -0.65}], "in_r²SCAN": {"bader_charge_without_and_with_the_hole_e": [0.54, -0.56], "species'_gain_of_bader_electrons_with_the_hole": 0.1, "correction_for_the_hole's_images_already_included_eV": 2.28}}, {"line": "C 1s", "atom": "C4", "which_is": "C in C3H7AlO, bonded to 3 H and C", "atoms_like_it_with_itself": 2, "bond_lengths_ang": {"H": [1.09, 1.09, 1.09], "C": [1.52]}, "height_over_the_clean_face's_outermost_heavy_atom_ang": 1.4, "binding_energy_eV": {"r²SCAN": 289.94, "HSE06": 289.95, "PBEsol": 289.93}, "shifts": [{"from": "free AlMe2(OiPr)'s C bonded to 3 H and C", "eV": {"r²SCAN": -0.36, "HSE06": -0.35, "PBEsol": -0.39}, "initial-state_part_in_r²SCAN_eV": 0.36, "final-state_part_in_r²SCAN_eV": -0.72}], "in_r²SCAN": {"bader_charge_without_and_with_the_hole_e": [0.01, -1.08], "species'_gain_of_bader_electrons_with_the_hole": 0.07, "correction_for_the_hole's_images_already_included_eV": 2.23}}, {"line": "O 1s", "atom": "O5", "which_is": "surface O bonded to H and Si, and to Al of the species", "atoms_like_it_with_itself": 1, "bond_lengths_ang": {"H": [0.97], "Si": [1.69], "species Al": [2.0]}, "height_over_the_clean_face's_outermost_heavy_atom_ang": 0.0, "binding_energy_eV": {"r²SCAN": 539.86, "HSE06": 539.85, "PBEsol": 539.74}, "shifts": [{"from": "the substrate's own line", "eV": {"r²SCAN": 1.88, "HSE06": 1.9, "PBEsol": 1.8}, "initial-state_part_in_r²SCAN_eV": 1.76, "final-state_part_in_r²SCAN_eV": 0.12}], "in_r²SCAN": {"bader_charge_without_and_with_the_hole_e": [-1.55, null], "correction_for_the_hole's_images_already_included_eV": 2.07}}, {"line": "O 1s", "atom": "O6", "which_is": "surface O bonded to Si, and to Al of the species", "atoms_like_it_with_itself": 1, "bond_lengths_ang": {"Si": [1.59], "species Al": [1.73]}, "height_over_the_clean_face's_outermost_heavy_atom_ang": -0.3, "binding_energy_eV": {"r²SCAN": 536.77, "HSE06": 536.73, "PBEsol": 536.82}, "shifts": [{"from": "the substrate's own line", "eV": {"r²SCAN": -1.2, "HSE06": -1.22, "PBEsol": -1.12}, "initial-state_part_in_r²SCAN_eV": -0.96, "final-state_part_in_r²SCAN_eV": -0.24}], "in_r²SCAN": {"bader_charge_without_and_with_the_hole_e": [-1.64, -0.91], "correction_for_the_hole's_images_already_included_eV": 2.05}}], "agreement_of_the_functionals": {"shifts_whose_sign_they_agree_on": 6, "shifts_whose_sign_they_disagree_on": 0, "other_shifts_within_0.1_eV_of_zero_in_one_or_more": 1, "their_mean_span": "0.08 eV, or 10% of the shifts' mean size"}, "clean_face's_top_atoms'_binding_energies_in_r²SCAN_eV": ["O bonded to H and Si, 0.3 Å deep: 538.52", "O bonded to 2 Si, 1.3 Å deep: 538.13", "O bonded to 2 Si, 1.9 Å deep: 538.04", "O bonded to 2 Si, 2.9 Å deep: 537.98"], "structure": {"about": "In Å, with z along the outward normal. The atoms with lines are numbered, and the rest of the species and the slab's nearest atoms follow.", "cell_ang": [[12.857, 0.0, 0.0], [-2.052, 12.692, 0.0], [0.0, 0.0, 23.0]], "atoms": ["Al1 0.00 0.00 0.00", "O2 -0.11 1.70 0.36", "C3 0.70 2.41 1.30", "C4 1.52 3.46 0.57", "O5 1.79 -0.08 -0.89", "O6 -1.20 -0.35 -1.20", "C -0.19 3.03 2.36", "H 0.39 3.57 3.10", "H -0.77 2.25 2.87", "H -0.89 3.72 1.90", "H 1.39 1.70 1.79", "H 2.16 3.00 -0.19", "H 0.87 4.17 0.07", "H 2.17 4.00 1.27", "H 2.20 -0.95 -0.78", "Si -1.56 -0.97 -2.62", "H -1.24 2.61 -0.34", "Si 2.20 0.69 -2.34", "O 0.89 1.55 -2.67", "O -1.07 0.09 -3.77", "O -0.29 4.85 -2.17", "O -1.92 3.20 -0.79", "O 2.45 -0.48 -3.40", "O -0.76 -2.37 -2.82", "O -3.12 -1.33 -2.86", "O 3.48 1.65 -2.17", "O 2.15 -3.32 -1.24", "Si -0.33 1.52 -3.75", "O 2.23 5.04 -2.87", "Si -1.57 3.85 -2.22", "Si 0.76 5.65 -3.11"]}, "run_times": ["the ground state of a slab in VASP, in PBEsol and then r²SCAN and then HSE06, with its answer to a field (123 atoms): 2,145 s on 16 vCPUs (AMD EPYC).", "a core hole of a slab in VASP, in PBEsol and then r²SCAN and then HSE06, 6 runs (123 atoms): 1,153 to 2,112 s each on 16 vCPUs (AMD EPYC, Intel Xeon)."]}